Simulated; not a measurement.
{"step": "Pt(CH2CHCH2)2* → Pt(CH2CHCH2)(CH2CHCH)* + H*", "covered_by": "Cl*, 9 in the cell, or 5.7 a nm²", "face": "PtSi(011)", "about": "Part of a network of reactions for the thermal atomic layer deposition of PtSi on itself. The slab was cut from the crystal at rev-vdW-DF2's lattice (a = 5.657, b = 3.626, c = 5.967 Å), and is 8.2 Å thick, with its lowest 50% of atoms held and Si outermost. In rev-vdW-DF2 it had the lowest surface energy of 37 endings of 9 low-index faces that aren't polar, each in its smallest cell, at chemical potentials midway between those of the film's equilibria with its two neighbouring solids. In rev-vdW-DF2's tests of this slab with Cl, CO and an adatom, a finer k-mesh than the energies' moved an energy of adsorption by up to 0.02 eV (1.4%), and more held layers by 0.11 eV (9.7%), where the percentages are of those energies' mean size.", "method": "Plane-wave PAW DFT in our DFT code. rev-vdW-DF2 made the structures and vibrations, from starts that learned potentials proposed, and r²SCAN+rVV10, optB88-vdW and RPBE are single points on those structures. optB88-vdW is close kin to rev-vdW-DF2, so their agreement shows little. RPBE has no dispersion, so it binds large fragments too weakly, to the slab and to each other. A star marks what is adsorbed. Energies are electronic, with no zero-point energy unless they say so. PET-MAD ran with D3 dispersion. The slab is Pt48Si48, with its lowest 48 atoms held, in a cell of 1.58 nm² by 25 Å, with a dipole correction. Its k-mesh is 2×2 shifted for structures and 2×2 shifted for energies, which are extrapolated from a Gaussian smearing of 0.2 eV. Each energy had a search for lower electronic states. rev-vdW-DF2's also tested for a magnet, and the other methods have spin only where it found one. In a bond or a structure the slab's atoms are marked (s) and the layer's (l), and z is from the slab's highest atom under the layer alone. Atoms count as bonded within 1.22 times the sum of their covalent radii plus 0.1 Å, and hollows of different stacking aren't told apart. Wavenumbers are with the slab held still, so by the reduced mass the stretch of a bond to one of its atoms is too low, by up to about half where that atom is much the lighter. The layer is held still too, so the stretch of a heavy atom's bond to one of its light atoms can be several times too low. The layer's copies are spectators, and whatever the equation names is added to them. Every structure has that same count, which stay whole on the slab but are arranged anew, and its energy is taken against the layer alone, as its own search arranged it, which needn't be the lowest way. What is added can squeeze the spectators into the rest of a small cell, which can cost more than on a wide face at this coverage. Only a metal atom that is added, bare or in a complex, may bond to spectators, and not if one of its ligands is their like. Any other bond to one counts as another species, and so as another step. Whether such a layer would form, or last at a process's temperature, isn't tested here. Each reactant and product is at its lowest found, in a cell of its own with the whole layer. But Pt(CH2CHCH2)2* was sought by landing the free molecule, so a lower form may lie behind a barrier. A path may pass through such a form, and the values still count from the given one.", "the_layer_alone_in_rev-vdW-DF2": {"copies_by_their_bonds": {"Cl to 1 Si": 8, "Cl to 1 Pt and 1 Si": 1}}, "search": "The learned potential PET-MAD began 18 scans and 40 guesses with the bonds half made, tried tops in 80 further arrangements of the spectators, and refined the lowest. DFT tried 2 of its lowest paths, and a lower one may exist. Moves between sites, of the spectators too, are taken to be faster than the step.", "known_errors": ["Against 15 barriers of small molecules on Ru, Rh, Ir and NiAl, derived from measurements (three are those of functionals that match molecular beams, one of them RPBE), the mean absolute error was 0.41 eV (46% of the mean size) in rev-vdW-DF2, 0.50 (55%) in r²SCAN+rVV10, 0.35 (39%) in optB88-vdW and 0.16 (18%) in RPBE. On average rev-vdW-DF2 put the 7 from the gas 0.56 eV (77%) too low, the 5 splittings on the surface 0.29 eV (31%) too low and the 3 recombinations 0.28 eV (22%) too high. In rev-vdW-DF2, 29 differences between them of over 0.2 eV (0.87 on average) were 58% off, and 86% had the right sign. So rev-vdW-DF2 missed our pass mark (0.2 eV and 25%, with differences under 50% off and 85% right in sign). RPBE met it. Trends between faces are barely tested. No measured case had a halogen, a precursor or a large ligand, or was on Mo or a silicide.", "In all 26 whole reactions that were checked against tabulated enthalpies (of metal halides, carbonyls and RuO₄), all four methods put the way from the gaseous precursor to the film too far uphill, by a mean 1.6 to 1.9 eV a molecule (47% to 57% of the mean size). Their spread doesn't show this error, and how it's shared among the steps is unknown.", "That check is of clean faces. Among spectators only two values were checked, water's binding among O on Ru and CO's barrier to burning among O on Rh (with 0.44 of a layer, against the measured 0.5), and the mean absolute error was 0.18 eV (20% of the mean size) in rev-vdW-DF2, 0.33 (37%) in r²SCAN+rVV10, 0.18 (21%) in optB88-vdW and 0.27 (30%) in RPBE. These are too few for a pass.", "A lower arrangement may exist. A fragment that is no step's reactant has seldom had such a start.", "Of 161 random states and tops on covered faces, a search twice as long from another seed found one lower by over 0.1 eV for 29 (18%), by 1.12 eV at most, and only a higher one for 25. It found one for 1 of the 2 that had none.", "In 14 random cases with no spin in the narrower cells, VASP's r²SCAN+rVV10 gave the saddles' heights over their two ends within 0.008 eV of this program's on average (1.0% of their mean size), and 0.04 eV at worst."], "outcome": "The top is a saddle that was converged on DFT's forces, with a negative curvature along its mode. DFT relaxations from its two sides gave the structures before and after it. Those could stop at 0.05 eV/Å, so either may be a shelf and no true minimum.", "top_above_the_reactants_eV": {"covered": {"rev-vdW-DF2": 0.95, "r²SCAN+rVV10": 1.03, "optB88-vdW": 0.94, "RPBE": 0.88, "range": "0.15 eV, 16% of their mean size (0.09 eV without RPBE)"}, "clean": {"rev-vdW-DF2": 0.97, "r²SCAN+rVV10": 1.0, "optB88-vdW": 1.03, "RPBE": 0.95}}, "top_above_the_free_molecule_eV": {"covered": {"rev-vdW-DF2": 0.29, "r²SCAN+rVV10": 0.2, "optB88-vdW": 0.18, "RPBE": 3.12, "range": "2.94 eV, 310% of their mean size (0.11 eV without RPBE)", "signs": "agree"}, "clean": {"rev-vdW-DF2": -2.91, "r²SCAN+rVV10": -3.45, "optB88-vdW": -2.9, "RPBE": -1.46}}, "rise_of_the_top_from_the_clean_face_eV": {"rev-vdW-DF2": 3.2, "r²SCAN+rVV10": 3.65, "optB88-vdW": 3.08, "RPBE": 4.58, "range": "1.50 eV, 41% of their mean size (0.57 eV without RPBE)", "signs": "agree"}, "rates": {"about": "By transition-state theory, at kT/h over the highest in free energy of the top and the two sides, with no tunnelling, diffusion or count of equivalent paths. Where two fragments meet, a constant is per site, and is to be multiplied by both coverages. The adsorbate's atoms vibrate harmonically on a rigid slab, with imaginary modes and those under 50 cm⁻¹ raised to that, which understates the entropy of what is loosely bound. They leave out the layer's own vibrations and the entropy of its arrangements. The products apart have no energy here, so no rise to them is counted.", "°C": [200, 300, 400], "forward": {"rev-vdW-DF2_zero_point_change_to_the_top_eV": -0.17, "rev-vdW-DF2_prefactor_over_the_top_at_300_°C_per_s": "3.8e+12", "log10_rate_constant_per_s": {"rev-vdW-DF2": [4.2, 5.7, 6.8], "r²SCAN+rVV10": [3.4, 5.0, 6.2], "optB88-vdW": [4.4, 5.9, 6.9], "RPBE": [5.0, 6.3, 7.3], "range": [1.6, 1.3, 1.1], "range_without_RPBE": [1.0, 0.9, 0.7]}}, "from_the_gas": {"about": "Of an ideal gas that is trapped at every collision, and then either leaves or takes this step, on 15 sites a nm². It assumes a free way to where the path begins, which may be a ready hole in the layer, so the real chance may be orders of magnitude lower.", "collisions_per_site_and_s_at_10_Pa": [4800.0, 4400.0, 4100.0], "log10_chance_per_collision_if_the_way_in_is_free": {"rev-vdW-DF2": [-8.5, -8.0, -7.6], "r²SCAN+rVV10": [-7.5, -7.2, -6.9], "optB88-vdW": [-7.3, -7.0, -6.7], "RPBE": [-38.6, -32.8, -28.7], "range": [31.3, 25.8, 22.0], "range_without_RPBE": [1.2, 1.0, 0.9]}}}, "in_rev-vdW-DF2": {"apart": {"Pt(CH2CHCH2)2*": "Pt to 2 Pt and 1 Si; C to 1 Si (×2)"}, "along_the_path": {"before": {"eV_against_the_top_on_the_structures_mesh": -0.84, "parting_C10–H12_Å": 1.09, "bonded": "Pt to 2 Pt and 1 Si; C to 1 Si (×2); Pt to a spectator's Cl"}, "top": {"eV_against_the_top_on_the_structures_mesh": 0.0, "parting_C10–H12_Å": 1.62, "bonded": "Pt to 2 Pt and 1 Si; C to 1 Si (×2); H to 1 Pt"}, "after": {"eV_against_the_top_on_the_structures_mesh": -0.09, "parting_C10–H12_Å": 2.15, "bonded": "Pt to 2 Pt and 1 Si; C to 1 Si (×2); H to 1 Pt; Pt to a spectator's Cl"}}, "at_the_top": {"bonds_to_the_slab_Å": {"Pt1–Si(s)": [2.32], "Pt1–Pt(s)": [2.83, 2.83], "C7–Si(s)": [1.91], "H12–Pt(s)": [1.95], "C15–Si(s)": [1.92]}, "own_bonds_Å": {"Pt1–C2": 2.2, "Pt1–C5": 2.34, "C2–C5": 1.4, "C5–C7": 1.49, "Pt1–C10": 2.12, "Pt1–H12": 1.73, "C10–C13": 1.34, "C13–C15": 1.49}, "bader_charge_e": -1.23, "bader_charges_e": {"Pt1": -0.18, "C2": -0.08, "C5": -0.07, "C7": -0.64, "C10": -0.17, "C13": -0.0, "C15": -0.64}, "work_function_eV": {"the_layer_alone": 5.52, "with_it": 5.07}, "wavenumbers_cm-1": "582i 79 94 121 126 154 164 210 221 240 318 366 383 425 439 490 581 591 663 708 738 782 806 897 900 958 961 990 1026 1093 1111 1121 1180 1188 1243 1260 1352 1388 1391 1434 1485 1570 2900 2923 2987 3007 3031 3045 3063 3063 3125", "to_the_nearest_spectators_Å": ["H9–Cl(l) 2.70", "Pt1–Cl(l) 2.81", "H11–Cl(l) 2.84"], "structure_Å": "Pt1 0.00 0.00 0.97; C2 -0.07 -1.02 2.93; H3 -1.05 -0.79 3.35; H4 0.80 -0.67 3.48; C5 0.07 -2.08 2.03; H6 1.08 -2.46 1.89; C7 -1.01 -2.99 1.55; H8 -0.81 -4.02 1.90; H9 -2.01 -2.70 1.89; C10 0.14 1.81 2.07; H11 -0.79 1.96 2.63; H12 -0.11 1.65 0.48; C13 1.15 2.68 2.21; H14 0.98 3.50 2.93; C15 2.48 2.69 1.54; H16 3.03 1.74 1.74; H17 3.11 3.51 1.92; Pt(s) -0.79 -0.97 -1.56; Pt(s) 0.68 1.55 -1.30; Si(s) 1.95 -0.70 -0.08; Si(s) -0.97 -3.12 -0.35; Si(s) 2.63 2.76 -0.37; Cl(l) -3.96 -4.38 1.07; Cl(l) -2.79 -0.34 1.13; Cl(l) -3.34 2.78 1.69"}}, "notes": ["In RPBE the reactant lies above the free molecule at this structure, so barriers and rates from that state mean little there."], "doubts": ["The barrier to getting through the layer from the gas has no estimate here, and may be what limits this step."], "run_times": ["a search for a fragment's layers with the learned potential PET-MAD (120 atoms): 2,849 s on 16 vCPUs (AMD EPYC).", "anneals by molecular dynamics, and relaxations with a learned potential, and not DFT (105 atoms): 107 s on one shared H100.", "relaxations with a learned potential, and not DFT (105 atoms): 1 s on one shared H100.", "rev-vdW-DF2 relaxation of a slab in our DFT code, 3 runs (105 atoms): 108 to 931 s each on 16 vCPUs (AMD EPYC, Intel Xeon).", "rev-vdW-DF2 single point on a slab in our DFT code, with a search for lower electronic states, 3 runs (105 to 122 atoms): 41 to 879 s each on 16 vCPUs (AMD EPYC, Intel Xeon).", "a search for a fragment's poses with the learned potential PET-MAD (113 atoms): 1,345 s on 16 vCPUs (AMD EPYC).", "a search for a step's saddles with the learned potential PET-MAD, 2 runs (113 to 122 atoms): 1,002 to 1,086 s each on 16 vCPUs (AMD EPYC, Intel Xeon).", "a search for a fragment's poses among spectators with the learned potential PET-MAD (122 atoms): 1,390 s on 16 vCPUs (AMD EPYC).", "rev-vdW-DF2 search for a saddle and its ends in our DFT code, with the learned potential PET-MAD choosing the steps (122 atoms): 1,787 s on 16 vCPUs (Intel Xeon).", "r²SCAN+rVV10 single point on a slab in our DFT code, with a search for lower electronic states, 2 runs (105 to 122 atoms): 196 to 362 s each on 16 vCPUs (AMD EPYC, Intel Xeon).", "optB88-vdW single point on a slab in our DFT code, with a search for lower electronic states, 2 runs (105 to 122 atoms): 55 to 73 s each on 16 vCPUs (AMD EPYC).", "RPBE single point on a slab in our DFT code, with a search for lower electronic states, 2 runs (105 to 122 atoms): 38 to 40 s each on 16 vCPUs (AMD EPYC).", "rev-vdW-DF2 force constants of an adsorbate by finite differences in our DFT code, 3 runs (122 atoms): 924 to 2,851 s each on 16 vCPUs (AMD EPYC, Intel Xeon)."]}